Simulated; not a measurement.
{"formula": "ZnIn2O4", "space_group": "Fd-3m", "property": "phonon spectrum", "method": {"name": "harmonic phonons by finite displacements in r²SCAN", "program": "The DFT code for the forces and phonopy 4.13 for the interpolation, with our own scripts for the force constants and sums", "known_error": "In our tests of r²SCAN on insulators without moments, the highest optical frequency at Γ, without any longitudinal shift, was typically 1.3% from the measured one (91 crystals) and the entropy at 298 K 1.2% (62), with nine in ten within about 6 and 4%, but one soft polar mode was 30% too low."}, "notes": ["The force constants are from frozen waves at 3 distinct wavevectors, on a superlattice that is at least 12 Å across.", "The LO–TO splitting is from Born charges and ε∞ found by perturbation theory with r²SCAN.", "The sums over the modes are given whether or not the crystal survives to each temperature, and leave out anharmonicity and thermal expansion.", "An instability between the calculated wavevectors could be missed, as could a weak one to a uniform strain.", "The Debye temperature is that of a Debye spectrum with the same mean frequency, and can lie far from the usual one, which rests on the sound waves.", "The dispersion's lines are in the reciprocal axes of the conventional cell, and run from Γ up to the wave that doubles the primitive cell. A point with * is interpolated, which is least sure for the lowest branches, and can make a real mode imaginary. At ζ = 0 the longitudinal modes have their shift for that direction.", "The remaining notes are on the crystal's structure and ground state.", "The gap of an oxide of Zn, Cd, In or tetravalent Sn in r²SCAN is often half the real one."], "caution": "The crystal's structure or ground state is in some doubt; see the notes after the results.", "structure": {"origin_choice": 2, "cell": {"a": 8.925}, "sites": [["Zn", "8a", 0.125, 0.125, 0.125], ["In", "16d", 0.5, 0.5, 0.5], ["O", "32e", 0.256, 0.256, 0.256]], "relaxed_in": "r²SCAN", "starting_structure": "a calculated one from the Materials Project"}, "values": {"has_imaginary_modes": false, "highest_frequency_cm-1": 596, "optical_frequencies_at_gamma_cm-1": [80, 80, 80, 146, 146, 146, 167, 167, 167, 168, 168, 247, 247, 247, 302, 332, 332, 332, 337, 337, 362, 362, 362, 398, 398, 398, 403, 403, 403, 468, 468, 468, 483, 483, 524, 524, 524, 576, 596], "frequencies_at_zone_boundary_cm-1": {"L": [72, 72, 74, 98, 98, 127, 127, 140, 158, 158, 171, 172, 190, 190, 205, 228, 228, 282, 333, 333, 354, 367, 367, 383, 383, 388, 408, 408, 431, 431, 443, 443, 449, 473, 488, 488, 506, 506, 548, 549, 580, 588], "X": [84, 84, 96, 96, 135, 135, 140, 140, 145, 145, 177, 177, 185, 185, 206, 206, 247, 247, 334, 334, 369, 369, 381, 381, 383, 383, 428, 428, 449, 449, 458, 458, 459, 459, 484, 484, 500, 500, 557, 557, 564, 564]}, "dispersion_cm-1": {"(ζ, 0, 0)": {"ζ = 0": [0, 0, 0, 80, 80, 80, 146, 146, 148, 167, 167, 167, 168, 168, 247, 247, 251, 302, 332, 332, 332, 337, 337, 362, 362, 398, 398, 398, 403, 403, 403, 447, 468, 468, 483, 483, 524, 524, 524, 576, 578, 596], "ζ = 1/2*": [58, 58, 89, 89, 100, 105, 130, 151, 151, 155, 159, 164, 164, 193, 233, 233, 239, 286, 333, 335, 351, 351, 369, 369, 372, 396, 396, 418, 419, 419, 433, 461, 464, 464, 474, 479, 518, 518, 531, 568, 570, 590], "ζ = 1": [84, 84, 96, 96, 135, 135, 140, 140, 145, 145, 177, 177, 185, 185, 206, 206, 247, 247, 334, 334, 369, 369, 381, 381, 383, 383, 428, 428, 449, 449, 458, 458, 459, 459, 484, 484, 500, 500, 557, 557, 564, 564]}, "(ζ, ζ, 0)": {"ζ = 0": [0, 0, 0, 80, 80, 80, 146, 146, 148, 167, 167, 167, 168, 168, 247, 247, 251, 302, 332, 332, 332, 337, 337, 362, 362, 398, 398, 398, 403, 403, 403, 447, 468, 468, 483, 483, 524, 524, 524, 576, 578, 596], "ζ = 1/2*": [68, 84, 90, 96, 107, 125, 131, 137, 146, 152, 161, 169, 181, 203, 220, 223, 231, 277, 335, 351, 352, 354, 370, 380, 383, 385, 412, 415, 420, 425, 444, 458, 461, 476, 478, 480, 509, 511, 539, 566, 569, 585], "ζ = 1": [84, 84, 96, 96, 135, 135, 140, 140, 145, 145, 177, 177, 185, 185, 206, 206, 247, 247, 334, 334, 369, 369, 381, 381, 383, 383, 428, 428, 449, 449, 458, 458, 459, 459, 484, 484, 500, 500, 557, 557, 564, 564]}, "(ζ, ζ, ζ)": {"ζ = 0": [0, 0, 0, 80, 80, 80, 146, 146, 148, 167, 167, 167, 168, 168, 247, 247, 251, 302, 332, 332, 332, 337, 337, 362, 362, 398, 398, 398, 403, 403, 403, 447, 468, 468, 483, 483, 524, 524, 524, 576, 578, 596], "ζ = 1/4*": [45, 45, 77, 94, 94, 98, 140, 140, 149, 149, 154, 165, 187, 187, 237, 238, 238, 292, 333, 333, 342, 357, 357, 365, 365, 397, 404, 404, 413, 413, 423, 459, 463, 463, 481, 481, 519, 519, 531, 569, 578, 593], "ζ = 1/2": [72, 72, 74, 98, 98, 127, 127, 140, 158, 158, 171, 172, 190, 190, 205, 228, 228, 282, 333, 333, 354, 367, 367, 383, 383, 388, 408, 408, 431, 431, 443, 443, 449, 473, 488, 488, 506, 506, 548, 549, 580, 588]}}, "density_of_states": {"bin_width_cm-1": 40, "percent_of_modes": [0, 3, 9, 13, 8, 7, 2, 1, 7, 12, 9, 10, 8, 4, 6]}, "mean_frequency_cm-1": 320, "mean_frequency_by_element_cm-1": {"Zn": 168, "In": 180, "O": 429}, "debye_temperature_of_the_mean_frequency_K": 615, "widest_gap_cm-1": 30, "branch_groups": [{"branches": 18, "range_cm-1": [0, 302], "kinetic_energy_percent": {"In": 61, "Zn": 32}}, {"branches": 18, "range_cm-1": [332, 488], "kinetic_energy_percent": {"O": 94}}, {"branches": 6, "range_cm-1": [498, 596], "kinetic_energy_percent": {"O": 96}}], "zero_point_energy_meV_per_atom": 59.6, "vibrational_free_energy_meV_per_atom": {"50 K": 59, "100 K": 58, "200 K": 48, "298 K": 30, "600 K": -62, "1000 K": -240}, "vibrational_entropy_J_per_K_mol_atoms": {"50 K": 1.4, "100 K": 5.2, "200 K": 13.7, "298 K": 20.9, "600 K": 36.3, "1000 K": 48.6}, "isochoric_heat_capacity_J_per_K_mol_atoms": {"50 K": 3.2, "100 K": 8.3, "200 K": 16.1, "298 K": 20.0, "600 K": 23.5, "1000 K": 24.4}, "isochoric_specific_heat_at_298_K_J_per_g_K": 0.39, "mean_on_site_force_constant_N_per_m": {"Zn": 125, "In": 288, "O": 183}, "rms_displacement_along_one_axis_at_298_K_Å": {"Zn": 0.078, "In": 0.068, "O": 0.074}, "rms_displacement_along_one_axis_at_0_K_Å": {"Zn": 0.042, "In": 0.033, "O": 0.053}}, "ground_state": {"method": "r²SCAN", "program": "dft", "energy_above_hull_meV_per_atom": 33, "magnetic_order": "none"}, "notes_on_the_results": {"notes": ["The optical frequencies at Γ are without the shift of the longitudinal modes, which takes none above the highest.", "The zone's boundary is listed only where a wave doubles the cell. The softest mode there has 77% of its kinetic energy on In and 14% on O, and moves the atoms mostly across the wavevector. In moves furthest.", "The remaining notes are on the crystal's structure and ground state.", "Learned potentials relaxed some other structures of this formula and put them higher, and DFT didn't calculate them, so one may still be lower."]}, "run_times": {"this_property": ["r²SCAN single point (14 atoms, 128 k-points): 8 s on 4 vCPUs (AMD EPYC).", "r²SCAN single point, 14 runs: from 10 s (14 atoms, 128 k-points) to 22 s (28 atoms, 64 k-points) on 16 vCPUs (AMD EPYC), summing to 4.0 min.", "r²SCAN DFPT permittivity and Born charges with their ground state (14 atoms, 5×5×5 k-mesh, further k-points of its own for the field's response): 33 s on 4 vCPUs (AMD EPYC 9R45).", "phonopy, phonon spectrum and thermal properties from given force constants (14 atoms): 3 s on 4 vCPUs (AMD EPYC).", "phonopy, phonon density of states from given force constants (14 atoms): 2 s on 4 vCPUs (AMD EPYC).", "phonopy, phonon dispersion from given force constants (14 atoms): 2 s on 4 vCPUs (AMD EPYC).", "Together these used 67 vCPU-minutes."]}}